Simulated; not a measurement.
{"step": "Ti(CH3)2Cp2* → Ti(cyclo[CCHCHCHCH])(CH3)2(Cp)* + H*", "covered_by": "I*, 10 in the cell, or 5.5 a nm²", "abbreviations": {"Cp": "cyclopentadienyl, C5H5"}, "face": "C54-TiSi₂(111)", "about": "Part of a network of reactions for the thermal atomic layer deposition of TiSi2 on itself. The slab was cut from the crystal at rev-vdW-DF2's lattice (a = 4.805, b = 8.267, c = 8.541 Å), and is 6.9 Å thick, with its lowest 42% of atoms held and Si outermost. In rev-vdW-DF2 it had the lowest surface energy of 26 endings of 9 low-index faces that aren't polar, each in its smallest cell, at chemical potentials midway between those of the film's equilibria with its two neighbouring solids. In rev-vdW-DF2's tests of this slab with Cl, CO and an adatom, a finer k-mesh than the energies' moved an energy of adsorption by up to 0.01 eV (1.1%), a wider cell (where the site was the same) by 0.006 eV (0.5%), and more held layers by 0.04 eV (3.5%), where the percentages are of those energies' mean size. The film is taken to be this form of the crystal, though it may grow in another, or be amorphous.", "method": "Plane-wave PAW DFT in our DFT code. rev-vdW-DF2 made the structures and vibrations, from starts that learned potentials proposed, and r²SCAN+rVV10, optB88-vdW and RPBE are single points on those structures. optB88-vdW is close kin to rev-vdW-DF2, so their agreement shows little. RPBE has no dispersion, so it binds large fragments too weakly, to the slab and to each other. A star marks what is adsorbed. Energies are electronic, with no zero-point energy unless they say so. PET-MAD ran with D3 dispersion. The slab is Ti32Si64, with its lowest 40 atoms held, in a cell of 1.82 nm² by 27.5 Å, with a dipole correction. Its k-mesh is 2×2 shifted for structures and 2×2 shifted for energies, which are extrapolated from a Gaussian smearing of 0.2 eV. Each energy had a search for lower electronic states. rev-vdW-DF2's also tested for a magnet, and the other methods have spin only where it found one. In a bond or a structure the slab's atoms are marked (s) and the layer's (l), and z is from the slab's highest atom under the layer alone. Atoms count as bonded within 1.22 times the sum of their covalent radii plus 0.1 Å, and hollows of different stacking aren't told apart. Wavenumbers are with the slab held still, so by the reduced mass the stretch of a bond to one of its atoms is too low, by up to about half where that atom is much the lighter. The layer is held still too, so the stretch of a heavy atom's bond to one of its light atoms can be several times too low. The layer's copies are spectators, and whatever the equation names is added to them. Every structure has that same count, which stay whole on the slab but are arranged anew, and its energy is taken against the layer alone, as its own search arranged it, which needn't be the lowest way. What is added can squeeze the spectators into the rest of a small cell, which can cost more than on a wide face at this coverage. Only a metal atom that is added, bare or in a complex, may bond to spectators, and not if one of its ligands is their like. Any other bond to one counts as another species, and so as another step. Whether such a layer would form, or last at a process's temperature, isn't tested here. Each reactant and product is at its lowest found, in a cell of its own with the whole layer. But Ti(CH3)2Cp2* was sought by landing the free molecule, so a lower form may lie behind a barrier. A path may pass through such a form, and the values still count from the given one.", "the_layer_alone_in_rev-vdW-DF2": {"copies_by_their_bonds": {"I to 1 Si and 1 Ti": 8, "I to 1 Si": 2}, "it_rebuilds_the_face": "It moves atoms of the slab by up to about 0.8 Å."}, "search": "The learned potential PET-MAD began 18 scans and 40 guesses with the bonds half made, tried tops in 112 further arrangements of the spectators, and refined the lowest. A further search put DFT's top on the clean face among the spectators. DFT tried only the lowest few paths, and a lower one may exist. Moves between sites, of the spectators too, are taken to be faster than the step.", "known_errors": ["Against 15 barriers of small molecules on Ru, Rh, Ir and NiAl, derived from measurements (three are those of functionals that match molecular beams, one of them RPBE), the mean absolute error was 0.41 eV (46% of the mean size) in rev-vdW-DF2, 0.50 (55%) in r²SCAN+rVV10, 0.35 (39%) in optB88-vdW and 0.16 (18%) in RPBE. On average rev-vdW-DF2 put the 7 from the gas 0.56 eV (77%) too low, the 5 splittings on the surface 0.29 eV (31%) too low and the 3 recombinations 0.28 eV (22%) too high. In rev-vdW-DF2, 29 differences between them of over 0.2 eV (0.87 on average) were 58% off, and 86% had the right sign. So rev-vdW-DF2 missed our pass mark (0.2 eV and 25%, with differences under 50% off and 85% right in sign). RPBE met it. Trends between faces are barely tested. No measured case had a halogen, a precursor or a large ligand, or was on Mo or a silicide.", "In all 26 whole reactions that were checked against tabulated enthalpies (of metal halides, carbonyls and RuO₄), all four methods put the way from the gaseous precursor to the film too far uphill, by a mean 1.6 to 1.9 eV a molecule (47% to 57% of the mean size). Their spread doesn't show this error, and how it's shared among the steps is unknown.", "That check is of clean faces. Among spectators only two values were checked, water's binding among O on Ru and CO's barrier to burning among O on Rh (with 0.44 of a layer, against the measured 0.5), and the mean absolute error was 0.18 eV (20% of the mean size) in rev-vdW-DF2, 0.33 (37%) in r²SCAN+rVV10, 0.18 (21%) in optB88-vdW and 0.27 (30%) in RPBE. These are too few for a pass.", "A lower arrangement may exist. A fragment that is no step's reactant has seldom had such a start.", "Of 161 random states and tops on covered faces, a search twice as long from another seed found one lower by over 0.1 eV for 29 (18%), by 1.12 eV at most, and only a higher one for 25. It found one for 1 of the 2 that had none.", "In 14 random cases with no spin in the narrower cells, VASP's r²SCAN+rVV10 gave the saddles' heights over their two ends within 0.008 eV of this program's on average (1.0% of their mean size), and 0.04 eV at worst."], "outcome": "The top is a saddle that was converged on DFT's forces, with a negative curvature along its mode. DFT relaxations from its two sides gave the structures before and after it. Those could stop at 0.05 eV/Å, so either may be a shelf and no true minimum.", "top_above_the_reactants_eV": {"covered": {"rev-vdW-DF2": 1.38, "r²SCAN+rVV10": 1.4, "optB88-vdW": 1.64, "RPBE": 2.95, "range": "1.57 eV, 85% of their mean size (0.26 eV without RPBE)"}, "clean": {"rev-vdW-DF2": 0.97, "r²SCAN+rVV10": 1.1, "optB88-vdW": 1.14, "RPBE": 1.58}}, "top_above_the_free_molecule_eV": {"covered": {"rev-vdW-DF2": 0.82, "r²SCAN+rVV10": 0.77, "optB88-vdW": 0.87, "RPBE": 3.38, "range": "2.61 eV, 179% of their mean size (0.10 eV without RPBE)", "signs": "agree"}, "clean": {"rev-vdW-DF2": 0.3, "r²SCAN+rVV10": 0.39, "optB88-vdW": 0.33, "RPBE": 1.95}}, "rise_of_the_top_from_the_clean_face_eV": {"rev-vdW-DF2": 0.52, "r²SCAN+rVV10": 0.37, "optB88-vdW": 0.54, "RPBE": 1.43, "range": "1.06 eV, 148% of their mean size (0.17 eV without RPBE)", "signs": "agree"}, "rates": {"about": "By transition-state theory, at kT/h over the highest in free energy of the top and the two sides, with no tunnelling, diffusion or count of equivalent paths. Where two fragments meet, a constant is per site, and is to be multiplied by both coverages. The adsorbate's atoms vibrate harmonically on a rigid slab, with imaginary modes and those under 50 cm⁻¹ raised to that, which understates the entropy of what is loosely bound. They leave out the layer's own vibrations and the entropy of its arrangements. The products apart have no energy here, so no rise to them is counted.", "°C": [200, 300, 400], "forward": {"rev-vdW-DF2_zero_point_change_to_the_top_eV": -0.2, "rev-vdW-DF2_prefactor_over_the_top_at_300_°C_per_s": "8.4e+11", "log10_rate_constant_per_s": {"rev-vdW-DF2": [-0.8, 1.5, 3.1], "r²SCAN+rVV10": [-0.9, 1.3, 3.0], "optB88-vdW": [-3.5, -0.8, 1.1], "RPBE": [-17.5, -12.3, -8.7], "range": [16.7, 13.8, 11.8], "range_without_RPBE": [2.7, 2.3, 2.0]}}, "from_the_gas": {"about": "Of an ideal gas that is trapped at every collision, and then either leaves or takes this step, on 15 sites a nm². It assumes a free way to where the path begins, which may be a ready hole in the layer, so the real chance may be orders of magnitude lower.", "collisions_per_site_and_s_at_10_Pa": [5600.0, 5100.0, 4700.0], "log10_chance_per_collision_if_the_way_in_is_free": {"rev-vdW-DF2": [-12.7, -11.3, -10.3], "r²SCAN+rVV10": [-12.2, -10.9, -9.9], "optB88-vdW": [-13.3, -11.8, -10.7], "RPBE": [-40.0, -33.8, -29.4], "range": [27.8, 22.9, 19.5], "range_without_RPBE": [1.1, 0.9, 0.8]}}}, "in_rev-vdW-DF2": {"apart": {"Ti(CH3)2Cp2*": "it lies clear of the slab"}, "along_the_path": {"before": {"eV_against_the_top_on_the_structures_mesh": -1.36, "parting_C10–H11_Å": 1.09, "bonded": "it lies clear of the slab"}, "top": {"eV_against_the_top_on_the_structures_mesh": 0.0, "parting_C10–H11_Å": 1.62, "bonded": "C to 1 Si and 1 Ti; H to 1 Si and 1 Ti; C to 1 Si"}, "after": {"eV_against_the_top_on_the_structures_mesh": -0.21, "parting_C10–H11_Å": 2.52, "bonded": "C to 1 Si and 1 Ti; H to 1 Si and 1 Ti; C to 1 Si"}}, "at_the_top": {"bonds_to_the_slab_Å": {"C10–Si(s)": [2.09], "C10–Ti(s)": [2.4], "H11–Ti(s)": [1.84], "H11–Si(s)": [1.85], "C12–Si(s)": [2.33]}, "own_bonds_Å": {"Ti1–C2": 2.13, "Ti1–C6": 2.13, "Ti1–C12": 2.53, "C10–C12": 1.47, "Ti1–C14": 2.39, "C12–C14": 1.42, "Ti1–C16": 2.4, "C14–C16": 1.42, "Ti1–C18": 2.57, "C10–C18": 1.44, "C16–C18": 1.41, "Ti1–C20": 2.39, "Ti1–C22": 2.4, "C20–C22": 1.42, "Ti1–C24": 2.4, "C22–C24": 1.42, "Ti1–C26": 2.38, "C24–C26": 1.41, "Ti1–C28": 2.37, "C20–C28": 1.41, "C26–C28": 1.42}, "bader_charge_e": -0.66, "bader_charges_e": {"Ti1": 1.71, "C2": -0.38, "C6": -0.41, "C10": -0.59, "C12": -0.26, "C14": -0.14, "C16": -0.14, "C18": -0.1, "C20": -0.11, "C22": -0.11, "C24": -0.11, "C26": -0.14, "C28": -0.15}, "work_function_eV": {"the_layer_alone": 5.04, "with_it": 4.47}, "wavenumbers_cm-1": "971i 41 54 63 69 74 95 122 165 170 192 210 226 235 240 267 269 295 299 308 331 386 469 494 524 530 577 584 595 596 627 658 726 778 795 806 807 815 819 826 832 836 852 881 898 909 980 1010 1021 1032 1050 1060 1062 1070 1096 1108 1135 1153 1254 1260 1328 1356 1370 1372 1374 1381 1387 1388 1403 1433 1438 1490 2890 2910 2975 2994 3013 3029 3084 3118 3131 3132 3134 3146 3152 3160 3164", "to_the_nearest_spectators_Å": ["H13–I(l) 2.65", "H19–I(l) 3.17", "H5–I(l) 3.18"], "structure_Å": "Ti1 0.00 0.00 3.53; C2 1.51 1.50 3.59; H3 2.40 1.15 4.13; H4 1.15 2.43 4.06; H5 1.79 1.72 2.55; C6 1.18 -1.37 2.42; H7 1.63 -0.74 1.63; H8 1.99 -1.87 2.97; H9 0.55 -2.15 1.96; C10 -0.90 0.55 1.00; H11 0.23 -0.33 0.24; C12 -1.76 -0.37 1.75; H13 -1.93 -1.42 1.51; C14 -2.28 0.29 2.89; H15 -3.01 -0.13 3.58; C16 -1.71 1.58 2.93; H17 -1.90 2.35 3.68; C18 -0.85 1.73 1.83; H19 -0.28 2.63 1.61; C20 0.42 0.26 5.88; H21 0.89 1.17 6.24; C22 1.10 -0.92 5.46; H23 2.17 -1.05 5.42; C24 0.13 -1.86 5.04; H25 0.32 -2.85 4.64; C26 -1.15 -1.27 5.18; H27 -2.09 -1.74 4.94; C28 -0.97 0.05 5.70; H29 -1.75 0.76 5.91; Ti(s) -0.11 0.69 -1.26; Si(s) -2.41 0.22 -0.41; Si(s) 0.64 -1.63 -1.01; I(l) -2.39 -3.79 2.60; I(l) -1.60 5.51 1.67; I(l) 4.73 1.09 1.50"}}, "notes": ["In RPBE the reactant lies above the free molecule at this structure, so barriers and rates from that state mean little there."], "notes_on_the_results": {"doubts": ["Ti(CH3)2Cp2*, with the layer, moves an atom of the slab by about 0.86 Å, so it doesn't simply lie on the face as that was cut.", "The top, with the layer, moves an atom of the slab by about 1.08 Å, so it doesn't simply lie on the face as that was cut."]}, "run_times": ["a search for a fragment's layers with the learned potential PET-MAD (116 atoms): 2,469 s on 16 vCPUs (AMD EPYC).", "anneals by molecular dynamics, and relaxations with a learned potential, and not DFT (106 atoms): 65 s on one shared H100.", "relaxations with a learned potential, and not DFT (106 atoms): 1 s on one shared H100.", "rev-vdW-DF2 relaxation of a slab in our DFT code, 5 runs (106 atoms): 126 to 294 s each on 16 vCPUs (AMD EPYC).", "rev-vdW-DF2 single point on a slab in our DFT code, with a search for lower electronic states, 4 runs (106 to 135 atoms): 34 to 493 s each on 16 vCPUs (AMD EPYC, Intel Xeon).", "a search for a fragment's poses with the learned potential PET-MAD (125 atoms): 930 s on 16 vCPUs (AMD EPYC).", "a search for a step's saddles with the learned potential PET-MAD, 3 runs (125 to 135 atoms): 1,558 to 2,119 s each on 16 vCPUs (AMD EPYC).", "a search for a fragment's poses among spectators with the learned potential PET-MAD (135 atoms): 1,396 s on 16 vCPUs (AMD EPYC).", "rev-vdW-DF2 search for a saddle and its ends in our DFT code, with the learned potential PET-MAD choosing the steps, 3 runs (135 atoms): 232 to 2,005 s each on 16 vCPUs (AMD EPYC, Intel Xeon).", "r²SCAN+rVV10 single point on a slab in our DFT code, with a search for lower electronic states, 2 runs (106 to 135 atoms): 117 to 334 s each on 16 vCPUs (AMD EPYC, Intel Xeon).", "optB88-vdW single point on a slab in our DFT code, with a search for lower electronic states, 2 runs (106 to 135 atoms): 46 to 53 s each on 16 vCPUs (AMD EPYC).", "RPBE single point on a slab in our DFT code, with a search for lower electronic states, 2 runs (106 to 135 atoms): 28 to 43 s each on 16 vCPUs (AMD EPYC).", "rev-vdW-DF2 force constants of an adsorbate by finite differences in our DFT code, 5 runs (135 atoms): 1,427 to 2,469 s each on 16 vCPUs (Intel Xeon)."]}